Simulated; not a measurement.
{"formula": "SrFePtO6", "space_group": "P312", "property": "dielectric response", "method": {"name": "PBEsol+U (U = 3.5 eV on Fe) perturbation theory, at 0 K", "program": "dft", "known_error": "In our tests of PBEsol on magnetic insulators, nearly all with a U, the electronic permittivity was typically 17% above the measured one (17 crystals, whose mean errors ran from 5 to 40%), and the static one typically 15% off, mostly too high, and at worst by about 43% (19, many measured at room temperature), but no tested crystal had a moment on a 4d or 5d metal."}, "notes": ["The values leave out spin–orbit coupling.", "The remaining notes are on the crystal's structure and ground state.", "With spin–orbit coupling a gap in r²SCAN is usually too narrow, so it needn't be nearer the real one than the gap without.", "r²SCAN can choose the wrong magnetic order, or give one to a crystal that really has none."], "caution": "The crystal's structure or ground state is in some doubt; see the notes after the results.", "structure": {"cell": {"a": 5.059, "c": 5.377}, "sites": [["Sr", "1a", 0, 0, 0], ["Fe", "1d", "1/3", "2/3", 0.5], ["Pt", "1f", "2/3", "1/3", 0.5], ["O", "6l", 0.0181, 0.3837, 0.6938]], "relaxed_in": "r²SCAN", "starting_structure": "a calculated one from the Alexandria database"}, "values": {"static_permittivity": null, "electronic_permittivity": null, "ionic_permittivity": null, "refractive_index": null, "principal_refractive_indices": null, "birefringence": null, "reflectance_below_the_gap": null, "electronic_polarisability_Å3_per_formula_unit": null, "static_permittivity_tensor": null, "electronic_permittivity_tensor": null, "born_charges_e": null, "infrared_active_frequencies_cm-1": null, "permittivity_that_each_adds": null, "other_optical_frequencies_cm-1": null, "highest_polar_longitudinal_frequency_cm-1": null}, "ground_state": {"method": "r²SCAN", "program": "dft", "energy_above_hull_meV_per_atom": 51, "magnetic_order": "antiferromagnetic", "kind_of_order_is_decided_in_this_method": false}, "notes_on_the_results": {"notes": ["No permittivity is given. In r²SCAN the gap is under 0.3 eV, so the crystal was relaxed again in PBEsol+U, with a U of 3.5 eV on Fe. These results are for that crystal, and the structure that is given is the one from which it began. The new cell is 0.8% smaller. In PBEsol+U the crystal has no gap, so it screens a steady field completely.", "The remaining notes are on the crystal's structure and ground state.", "The magnetic order is undecided, since the states that were compared may fill their orbitals differently.", "In its magnetic order, a distortion strains the crystal by up to 0.9% and shifts atoms by up to 0.01 Å, which is averaged out in the structure that is given.", "Without a U, the gap in r²SCAN of a compound with moments on an open d shell can be several times too narrow."]}, "run_times": {"this_property": ["r²SCAN+U single point, 12 runs (18 atoms, spin-polarised): from 15 s (24 k-points, light settings) to 43 s (36 k-points) on 4 vCPUs (Intel Xeon), summing to 5.7 min.", "r²SCAN+U single point, 2 runs (18 atoms, spin-polarised): 29 s (192 k-points) and 29 s (180 k-points) on 16 vCPUs (Intel Xeon).", "r²SCAN+U search for the lowest filling of the orbitals, 2 runs (18 atoms, 12 k-points, spin-polarised, light settings): 15 to 22 s each on 4 vCPUs (Intel Xeon).", "r²SCAN+U relaxation (18 atoms, 90 k-points, spin-polarised, 6 steps): 27 s on 16 vCPUs (Intel Xeon).", "PBEsol+U single point, 12 runs (18 atoms, spin-polarised): from 10 s (24 k-points, light settings) to 28 s (36 k-points) on 4 vCPUs (Intel Xeon), summing to 3.9 min.", "PBEsol+U single point (18 atoms, 360 k-points, spin-polarised): 41 s on 16 vCPUs (Intel Xeon).", "PBEsol+U search for the lowest filling of the orbitals, 2 runs (18 atoms, 12 k-points, spin-polarised, light settings): 10 to 11 s each on 4 vCPUs (Intel Xeon).", "PBEsol+U relaxation (18 atoms, 180 k-points, spin-polarised, 6 steps): 42 s on 16 vCPUs (Intel Xeon).", "PBEsol+U single point with band energies (18 atoms, 360 k-points, bands at 303 k-points, spin-polarised): 58 s on 16 vCPUs (Intel Xeon).", "Together these used 1.7 vCPU-hours."]}}